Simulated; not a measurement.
{"material": "amorphous SiO₂/largely crystalline HfO₂ with an oxide layer of 50% Be and 50% Mg", "family": "dipole layers between amorphous silica and largely crystalline hafnia", "design": {"dopant": "Mg", "codopant": "Be", "share": 50}, "added_cations_1e14_per_cm2": {"Be": 3.63, "Mg": 3.63}, "method": "Learned potentials made this structure. NEP89 quenched the two films, and PET-MAD relaxed them, and then, with every mass set to 25 u, melted the middle of the stack at 5000 K, held it at 3200 K for 4.5 ps, cooled it to 1400 K in 9 ps and then to 100 K, and relaxed it. r²SCAN at 500 eV (PAW, Γ point, dipole correction) then relaxed it for up to 12 steps, towards 0.12 eV/Å. Atoms tagged 0 stayed where the potentials put them, and those tagged 2 moved as one body. The undoped stacks' and crystalline oxides' values were calculated beforehand in the DFT code, with the same PAW files. A threshold shift is the vacuum step of a blank, which is the same stack with a layer of HfO₂, less this stack's.", "check_against_measurements": "This method missed its check: for six elements, differences between mean shifts were 0.32 V off, where 0.25 was allowed and predicting no change gives 0.44. That supports a large change's direction, and not its size. The other quantities are unchecked. No measured shift was compared for Be.", "limits": "There is no silicon channel, gate metal or fixed charge, and the layer was put at the interface by hand. The potentials have no explicit long-range electrostatics. PET-MAD's energies favour large dipoles more than r²SCAN's do, so it probably exaggerates differences between layers. The slab's free faces can set its gap. The melt's height is fixed by an assumed volume for each oxide, which the added thickness mostly repeats.", "note": "This is one small glass. Its step scatters from glass to glass by 0.6 to 1.2 V, depending on the layer, so only the mean of many is a prediction. A state's shares are as the DFT code divides it among the atoms, and another division would give other shares.", "zero_of_the_shifts": "The blank only adds HfO₂ to HfO₂, which should shift nothing, yet its vacuum step lies 0.26 ± 0.05 V from that of the stack with no layer, for an unknown cause. So the zero of these shifts is unsure by about that much, and those from the blank were mostly more negative than the measured ones. This layer's mean shift is negative from the blank and positive from the stack with no layer, so the calculation doesn't show which way it moves a threshold.", "threshold_shift_of_all_cells_V": {"mean": -0.134, "standard_error": 0.073, "cells": 125, "mean_from_the_stack_with_no_layer": 0.137}, "r2SCAN": {"vacuum_step_hafnia_less_silica_eV": -0.051, "slab_gap_eV": 3.983, "highest_filled_state_shares": {"O": 0.94, "Si": 0.0, "Hf": 0.05, "Mg": 0.0, "Be": 0.0}, "lowest_empty_state_shares": {"O": 0.65, "Si": 0.22, "Hf": 0.01, "Mg": 0.1, "Be": 0.01}, "threshold_shift_V": -1.576, "largest_force_left_eV_per_angstrom": 1.001, "dopants": {"Be": {"effective_coordination_number": 2.95, "oxygen_bond_angstrom": 1.527, "share_of_its_oxygens_on_Si": 0.91, "share_of_its_oxygens_on_Hf": 0.18}, "Mg": {"effective_coordination_number": 4.06, "oxygen_bond_angstrom": 2.034, "share_of_its_oxygens_on_Si": 0.5, "share_of_its_oxygens_on_Hf": 0.5}}, "Si_O_Si_bridges": 39, "oxygens_on_one_Si": 18, "O_O_bonds": 0}, "structure_from_the_learned_potentials": {"cell_angstrom": [10.5, 10.5, 28.0], "elements": "O O O Si O Si Si Si O O O O O O Si O Si Si O O O O O O Si O Si O O Si Si Si O Si O O O Si Si O O O O O O O O Si O O O Si O Si O O O O O O Si O Si O Si O Si O Si O Si O O O O O O O Hf O O O O O O Hf Hf Hf O Hf O Hf O O Hf O O O O O O O O O O Hf O O Hf O O O O Hf O Hf Hf O O O O Hf O Hf O O Hf O O O Hf Hf O O Hf Hf Hf Hf O Hf Hf O O Hf O O Mg Be O Be O Be Mg Mg O O O O Be Mg", "tags": "1010001111111110011110001100010101011111001110111010111000000010011100001121121121221222111112221212112112221122111122222121122111112122222122211111111111111111", "positions_angstrom": [[4.788, 5.33, 10.418], [4.009, 0.845, 5.932], [9.767, 1.118, 12.294], [4.506, 9.771, 6.046], [3.148, 3.468, 6.399], [2.521, 4.906, 6.995], [3.319, 4.822, 9.944], [9.073, 2.996, 9.461], [0.572, 9.533, 13.434], [8.098, 0.009, 16.688], [7.909, 2.844, 10.581], [2.133, 7.522, 12.47], [2.1, 5.68, 10.657], [3.628, 4.516, 15.229], [6.721, 2.207, 11.549], [4.399, 2.02, 8.292], [7.486, 9.611, 6.238], [4.73, 1.123, 9.61], [6.323, 2.988, 12.89], [3.362, 0.624, 10.206], [9.043, 2.575, 16.794], [7.993, 0.663, 6.097], [10.472, 0.589, 6.481], [8.596, 8.468, 5.824], [9.723, 10.412, 13.384], [7.297, 6.433, 10.851], [9.773, 7.464, 6.379], [3.448, 8.718, 5.335], [9.188, 4.302, 8.509], [0.25, 2.335, 11.828], [3.411, 1.947, 6.994], [5.594, 7.638, 13.526], [0.634, 7.739, 5.49], [10.366, 5.096, 13.409], [2.069, 1.305, 7.652], [0.641, 9.521, 16.968], [4.57, 7.264, 14.812], [8.614, 1.271, 15.863], [1.225, 6.809, 11.345], [2.109, 8.274, 14.96], [2.666, 6.396, 6.287], [0.243, 10.16, 8.877], [8.864, 8.902, 10.176], [2.957, 3.32, 10.24], [10.345, 6.256, 12.155], [9.349, 5.873, 6.307], [5.871, 10.324, 9.6], [2.073, 8.809, 13.426], [0.746, 7.904, 10.284], [8.902, 1.745, 8.375], [5.48, 2.187, 10.554], [9.834, 4.478, 7.02], [7.145, 0.668, 11.857], [6.26, 2.758, 14.515], [10.432, 2.734, 10.282], [1.863, 9.152, 7.175], [10.144, 7.732, 7.956], [6.03, 9.548, 5.465], [9.42, 3.087, 6.215], [0.948, 4.583, 7.169], [9.185, 1.55, 6.775], [3.348, 5.159, 8.353], [5.754, 6.631, 10.589], [7.209, 9.273, 7.801], [2.166, 7.961, 6.061], [6.981, 6.744, 13.703], [10.196, 8.658, 9.317], [4.86, 2.106, 15.095], [1.078, 0.036, 7.537], [4.611, 9.432, 7.644], [5.838, 8.989, 8.599], [5.655, 7.423, 8.987], [0.818, 1.03, 18.983], [6.37, 6.294, 16.877], [1.902, 4.463, 22.612], [6.058, 7.868, 18.928], [8.576, 8.13, 18.445], [4.34, 0.954, 22.662], [7.42, 9.87, 18.492], [6.49, 4.295, 15.093], [1.937, 2.716, 20.656], [8.563, 0.893, 19.048], [1.9, 0.963, 22.609], [7.153, 7.957, 22.613], [3.424, 0.912, 18.978], [5.778, 4.457, 21.139], [0.53, 4.46, 21.137], [8.446, 6.206, 22.237], [8.962, 5.14, 14.154], [7.65, 2.556, 18.635], [3.794, 6.056, 17.259], [5.001, 7.862, 17.179], [9.119, 6.098, 17.046], [4.343, 4.456, 22.663], [5.778, 0.955, 21.14], [9.591, 0.959, 22.665], [9.805, 0.638, 14.881], [1.939, 9.708, 20.655], [7.497, 1.737, 14.771], [9.594, 4.458, 22.662], [2.793, 0.766, 16.626], [5.97, 9.2, 13.554], [9.909, 2.711, 20.847], [3.763, 3.103, 17.511], [3.312, 8.385, 18.122], [8.444, 9.706, 22.238], [9.914, 9.711, 20.849], [4.661, 2.706, 20.849], [4.784, 1.138, 17.433], [0.888, 4.298, 18.955], [7.188, 6.208, 20.654], [9.912, 6.208, 20.843], [8.519, 9.389, 13.091], [7.54, 6.179, 18.521], [0.098, 3.634, 12.74], [5.241, 4.52, 16.877], [8.443, 2.708, 22.24], [4.663, 9.705, 20.847], [7.189, 9.702, 20.656], [7.153, 4.46, 22.61], [1.902, 7.957, 22.606], [2.844, 2.675, 15.5], [1.939, 6.205, 20.65], [10.292, 7.794, 17.42], [6.037, 4.632, 18.863], [4.663, 6.206, 20.847], [0.527, 0.961, 21.139], [6.047, 0.955, 19.036], [1.887, 1.552, 14.241], [8.671, 4.338, 18.725], [2.033, 9.902, 18.503], [2.058, 2.53, 18.581], [9.594, 7.956, 22.659], [0.86, 7.986, 19.047], [0.53, 7.957, 21.134], [5.781, 7.955, 21.14], [3.194, 6.205, 22.235], [3.193, 2.707, 22.238], [4.343, 7.955, 22.663], [10.187, 4.384, 17.322], [3.194, 9.704, 22.237], [7.186, 2.706, 20.657], [7.15, 0.956, 22.61], [2.625, 6.29, 15.415], [5.099, 7.36, 11.951], [1.24, 3.134, 16.691], [1.318, 0.006, 15.444], [7.456, 5.428, 14.36], [3.029, 10.013, 13.057], [7.056, 9.999, 12.947], [1.144, 5.427, 14.338], [2.635, 1.91, 10.569], [7.879, 0.014, 10.102], [8.359, 7.346, 12.15], [1.712, 1.654, 11.779], [5.593, 9.784, 17.074], [6.255, 2.632, 17.17], [1.174, 6.266, 16.957], [2.361, 0.865, 12.964], [2.365, 6.556, 18.66]]}, "structure_after_r2SCAN": {"cell_angstrom": [10.5, 10.5, 28.0], "elements": "O O O Si O Si Si Si O O O O O O Si O Si Si O O O O O O Si O Si O O Si Si Si O Si O O O Si Si O O O O O O O O Si O O O Si O Si O O O O O O Si O Si O Si O Si O Si O Si O O O O O O O Hf O O O O O O Hf Hf Hf O Hf O Hf O O Hf O O O O O O O O O O Hf O O Hf O O O O Hf O Hf Hf O O O O Hf O Hf O O Hf O O O Hf Hf O O Hf Hf Hf Hf O Hf Hf O O Hf O O Mg Be O Be O Be Mg Mg O O O O Be Mg", "tags": "1010001111111110011110001100010101011111001110111010111000000010011100001121121121221222111112221212112112221122111122222121122111112122222122211111111111111111", "positions_angstrom": [[5.098, 5.215, 10.249], [4.009, 0.845, 5.932], [9.878, 1.388, 12.186], [4.506, 9.771, 6.046], [3.148, 3.468, 6.399], [2.521, 4.906, 6.995], [3.556, 4.852, 9.935], [9.232, 3.009, 9.428], [0.493, 9.54, 12.987], [8.76, 0.731, 16.428], [8.19, 3.11, 10.615], [2.515, 8.009, 12.266], [2.593, 5.878, 10.761], [4.398, 4.969, 14.841], [6.981, 2.369, 11.398], [4.399, 2.02, 8.292], [7.486, 9.611, 6.238], [4.911, 1.201, 9.613], [6.603, 3.188, 12.714], [3.642, 0.729, 10.417], [9.962, 3.13, 16.485], [7.993, 0.663, 6.097], [10.472, 0.589, 6.481], [8.596, 8.468, 5.824], [9.948, 10.731, 13.332], [7.527, 6.394, 10.625], [9.773, 7.464, 6.379], [3.448, 8.718, 5.335], [9.188, 4.302, 8.509], [0.424, 2.52, 11.696], [3.411, 1.947, 6.994], [5.919, 7.898, 13.224], [0.634, 7.739, 5.49], [10.857, 5.33, 13.303], [2.069, 1.305, 7.652], [1.544, 10.139, 16.704], [4.962, 7.721, 14.587], [9.405, 1.898, 15.575], [1.674, 7.062, 11.261], [1.907, 8.174, 14.834], [2.666, 6.396, 6.287], [0.243, 10.16, 8.877], [9.103, 8.799, 10.329], [3.115, 3.392, 10.318], [10.832, 6.498, 12.059], [9.349, 5.873, 6.307], [5.953, 10.33, 9.571], [1.953, 9.003, 13.439], [1.121, 7.925, 10.032], [8.902, 1.745, 8.375], [5.813, 2.337, 10.304], [9.834, 4.478, 7.02], [7.386, 0.82, 11.624], [6.949, 3.199, 14.316], [10.672, 2.781, 10.098], [1.863, 9.152, 7.175], [10.144, 7.732, 7.956], [6.03, 9.548, 5.465], [9.42, 3.087, 6.215], [0.948, 4.583, 7.169], [9.185, 1.55, 6.775], [3.348, 5.159, 8.353], [5.973, 6.564, 10.469], [7.209, 9.273, 7.801], [2.166, 7.961, 6.061], [7.388, 7.155, 13.439], [10.36, 8.616, 9.317], [5.682, 2.418, 15.014], [1.078, 0.036, 7.537], [4.611, 9.432, 7.644], [5.838, 8.989, 8.599], [5.655, 7.423, 8.987], [1.751, 1.552, 18.718], [7.264, 6.817, 16.533], [2.869, 5.0, 22.312], [7.009, 8.411, 18.603], [9.539, 8.69, 17.988], [5.308, 1.491, 22.362], [8.374, 10.38, 18.207], [7.065, 4.755, 14.806], [2.904, 3.254, 20.356], [9.551, 1.38, 18.768], [2.868, 1.5, 22.309], [8.12, 8.495, 22.313], [4.373, 1.41, 18.69], [6.745, 4.994, 20.839], [1.497, 4.997, 20.837], [9.414, 6.743, 21.937], [9.42, 5.579, 13.939], [8.623, 3.031, 18.345], [4.638, 6.503, 16.987], [5.847, 8.359, 16.909], [10.037, 6.627, 16.712], [5.31, 4.993, 22.363], [6.745, 1.492, 20.84], [10.558, 1.496, 22.365], [10.559, 1.098, 14.653], [2.906, 10.245, 20.355], [8.362, 2.425, 14.444], [10.561, 4.995, 22.363], [3.62, 1.344, 16.403], [6.088, 9.46, 12.985], [10.877, 3.248, 20.547], [4.674, 3.643, 17.268], [4.186, 8.864, 17.846], [9.412, 10.243, 21.938], [10.882, 10.248, 20.549], [5.628, 3.243, 20.55], [5.71, 1.641, 17.145], [1.786, 4.775, 18.712], [8.155, 6.746, 20.354], [10.88, 6.746, 20.544], [8.588, 9.978, 13.505], [8.495, 6.753, 18.17], [0.39, 3.882, 12.524], [6.13, 5.033, 16.743], [9.41, 3.245, 21.94], [5.63, 10.242, 20.547], [8.156, 10.24, 20.356], [8.12, 4.997, 22.31], [2.87, 8.494, 22.306], [3.706, 3.197, 15.257], [2.906, 6.742, 20.351], [11.292, 8.311, 16.965], [6.942, 5.231, 18.598], [5.63, 6.743, 20.547], [1.494, 1.499, 20.84], [7.015, 1.467, 18.728], [2.603, 2.327, 13.967], [9.558, 4.882, 18.413], [2.944, 10.434, 18.213], [2.989, 3.043, 18.31], [10.562, 8.493, 22.359], [1.743, 8.517, 18.7], [1.497, 8.494, 20.835], [6.748, 8.492, 20.84], [4.161, 6.742, 21.935], [4.16, 3.245, 21.938], [5.31, 8.492, 22.363], [11.117, 4.924, 17.061], [4.162, 10.242, 21.937], [8.154, 3.244, 20.357], [8.117, 1.494, 22.31], [3.289, 6.559, 15.212], [5.325, 7.278, 11.813], [2.14, 3.63, 16.475], [2.047, 0.829, 15.292], [7.961, 5.921, 14.207], [2.809, 10.342, 13.638], [7.259, 10.295, 12.804], [1.64, 5.498, 14.271], [2.8, 1.982, 10.584], [8.014, -0.102, 10.002], [8.72, 7.276, 11.817], [1.793, 1.656, 11.697], [6.38, 10.261, 16.717], [7.18, 3.184, 16.925], [2.054, 6.608, 16.849], [2.635, 1.23, 12.93], [3.269, 7.082, 18.411]]}, "run_times": ["melt and quench of 2 cells with the learned potential PET-MAD, 64 runs (160 atoms): 2,148 to 7,943 s each on 4 vCPUs (AMD EPYC, Intel Xeon).", "r²SCAN relaxation, 126 runs (160 atoms): 101 to 791 s each on 16 vCPUs (AMD EPYC, Intel Xeon).", "HSE06 single point, 4 runs (160 atoms): 426 to 880 s each on 16 vCPUs (AMD EPYC, Intel Xeon)."]}